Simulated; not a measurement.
{"formula": "Tl3HgSe2", "space_group": "C2/m", "property": "plasma frequency and Fermi velocity", "method": {"name": "r²SCAN+rVV10", "program": "The DFT code and BoltzTraP2 26.3.1", "known_error": "In our tests on 28 metals, its plasma frequencies missed the measured ones by 13% in the median and were mostly too high, most of all in the magnets Fe and FeSn, at 1.7 and 2.6 times the measured."}, "notes": ["BoltzTraP2 interpolated the bands from 1301 irreducible k-points. The sums over the Fermi surface are at 300 K, without spin–orbit coupling. The plasma frequency is Drude's, unscreened. All electrons are taken to have one mean free path λ, which isn't calculated. Correlations that make electrons heavier are left out."], "values": {"plasma_frequency_eV": 2.93, "rms_fermi_velocity_1e5_m_per_s": 5.86, "resistivity_times_mean_free_path_1e-16_ohm_m2": 35.7, "lowest_plasma_frequency_eV": 2.53, "highest_plasma_frequency_eV": 3.34, "resistivity_times_mean_free_path_along_best_axis_1e-16_ohm_m2": 27.3, "resistivity_times_mean_free_path_along_worst_axis_1e-16_ohm_m2": 45.2}, "structure": {"cell": {"a": 13.128, "b": 4.238, "c": 13.18, "beta": 110.83}, "sites": [["Tl", "4i", 0.1282, 0, 0.2285], ["Tl", "4i", 0.1371, 0, 0.5532], ["Tl", "4i", 0.3652, 0, 0.9676], ["Hg", "4i", 0.382, 0, 0.2837], ["Se", "4i", 0.1218, 0, 0.8698], ["Se", "4i", 0.377, 0, 0.6179]], "relaxed_in": "r²SCAN+rVV10", "starting_structure": "a calculated one from the Alexandria database"}, "ground_state": {"method": "r²SCAN+rVV10", "program": "dft", "energy_above_hull_meV_per_atom": 48, "magnetic_order": "none"}, "notes_on_the_results": {"notes": ["The plasma frequency is 3.34 eV along b, 2.87 at 5° from [101] and 2.53 at 5° from [10−1], with a root mean square of 2.93. On their own k-mesh, these sums have 0.27 states per eV and atom at the Fermi level.", "The resistivity times λ is 27.3 × 10⁻¹⁶ Ω m² along b, 39.6 at 7° from [101] and 45.2 at 8° from [10−1], with a harmonic mean of 35.7."]}, "run_times": {"this_property": ["r²SCAN+rVV10 single point with band energies, 7 runs (12 atoms, 144 k-points): from 12 s (bands at 69 k-points) to 1.9 min (bands at 1,301 k-points) on 16 vCPUs, summing to 5.3 min.", "BoltzTraP2, band interpolation and Boltzmann transport, 4 runs (12 atoms, 3 bands): from 4 s (69 irreducible k-points) to 14 s (1,301 irreducible k-points) on 4 vCPUs (AMD EPYC), summing to 28 s.", "Together these used 87 vCPU-minutes."]}}